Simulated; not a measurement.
{"formula": "Sr4LaY3Te8", "space_group": "R-3m", "property": "plasma frequency and Fermi velocity", "method": {"name": "r²SCAN+rVV10", "program": "The DFT code and BoltzTraP2 26.3.1", "known_error": "In our tests on 28 metals, its plasma frequencies missed the measured ones by 13% in the median and were mostly too high, most of all in the magnets Fe and FeSn, at 1.7 and 2.6 times the measured."}, "notes": ["BoltzTraP2 interpolated the bands from 7106 irreducible k-points. The sums over the Fermi surface are at 300 K, without spin–orbit coupling. The plasma frequency is Drude's, unscreened. All electrons are taken to have one mean free path λ, which isn't calculated. Correlations that make electrons heavier are left out."], "structure": {"cell": {"a": 8.997, "c": 22.595}, "sites": [["Sr", "3a", 0, 0, 0], ["Sr", "9e", 0.5, 0, 0], ["La", "3b", 0, 0, 0.5], ["Y", "9d", 0.5, 0, 0.5], ["Te", "6c", 0, 0, 0.2439], ["Te", "18h", 0.1626, 0.8374, 0.0876]], "relaxed_in": "r²SCAN+rVV10", "starting_structure": "a calculated one from the Alexandria database"}, "values": {"plasma_frequency_eV": 3.62, "rms_fermi_velocity_1e5_m_per_s": 6.11, "resistivity_times_mean_free_path_1e-16_ohm_m2": 23.9, "lowest_plasma_frequency_eV": 3.02, "highest_plasma_frequency_eV": 3.89, "resistivity_times_mean_free_path_along_best_axis_1e-16_ohm_m2": 21.0, "resistivity_times_mean_free_path_along_worst_axis_1e-16_ohm_m2": 32.9}, "ground_state": {"method": "r²SCAN+rVV10", "program": "dft", "energy_above_hull_meV_per_atom": 44, "magnetic_order": "none"}, "notes_on_the_results": {"notes": ["The plasma frequency is 3.89 eV in the ab plane and 3.02 along c, with a root mean square of 3.62. On their own k-mesh, these sums have 0.44 states per eV and atom at the Fermi level.", "The resistivity times λ is 21.0 × 10⁻¹⁶ Ω m² in the ab plane and 32.9 along c, with a harmonic mean of 23.9."]}, "run_times": {"this_property": ["r²SCAN+rVV10 single point with band energies, 18 runs (16 atoms, 108 k-points): from 12 s (bands at 24 k-points) to 4.2 min (bands at 1,421 k-points) on 16 vCPUs, summing to 28 min.", "BoltzTraP2, band interpolation and Boltzmann transport, 6 runs (16 atoms, 6 bands): from 5 s (24 irreducible k-points) to 65 s (2,496 irreducible k-points) on 4 vCPUs (AMD EPYC), summing to 95 s.", "BoltzTraP2, band interpolation and Boltzmann transport (16 atoms, 6 bands, 7,106 irreducible k-points): 4.1 min on 32 vCPUs (AMD EPYC).", "Together these used 9.7 vCPU-hours."]}}